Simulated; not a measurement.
{"formula": "BaZn(CN2)2", "space_group": "Pbca", "property": "band gap under pressure", "method": {"name": "r²SCAN, from cells of slightly less and more volume with the shape and atoms relaxed, at 0 K", "program": "dft", "known_error": "In our tests of r²SCAN on nine mostly stiff crystals without moments, the gap's dE/d ln V was on average 1.0 eV from the measured one and its dE/dP 7 meV per GPa, though a soft crystal's error per GPa can be many times that."}, "notes": ["The remaining notes are on the crystal's structure and ground state.", "The gap in r²SCAN is typically 20 to 30% too narrow, by our tests."], "structure": {"cell": {"a": 6.882, "b": 11.915, "c": 11.934}, "sites": [["Ba", "8c", 0.0385, 0.1599, 0.1283], ["Zn", "8c", 0.2217, 0.5816, 0.8753], ["C", "8c", 0.0209, 0.1122, 0.4245], ["C", "8c", 0.0967, 0.6329, 0.6699], ["N", "8c", 0.0086, 0.5809, 0.5973], ["N", "8c", 0.0917, 0.6523, 0.0068], ["N", "8c", 0.132, 0.0763, 0.3519], ["N", "8c", 0.1861, 0.6841, 0.7428]], "relaxed_in": "r²SCAN", "starting_structure": "a measured one from the Crystallography Open Database"}, "values": {"gap_slope_with_pressure_meV_per_GPa": 56.4, "gap_slope_with_log_volume_eV": -2.55, "least_direct_gap_slope_with_log_volume_eV": -2.7, "hydrostatic_bulk_modulus_GPa": 45.2}, "ground_state": {"method": "r²SCAN", "program": "dft", "energy_above_hull_meV_per_atom": 0, "band_gap_eV": 4.04, "magnetic_order": "none"}, "notes_on_the_results": {"notes": ["With 2% less and more volume (steps of 0.02 in ln V), and the shape and atoms relaxed, the pressure changes by +0.95 and −0.86 GPa, which is a bulk modulus of 45.2 GPa. Each 1% of volume changes a by 0.71%, b by 0.19% and c by 0.10%.", "The r²SCAN gap changes by +53 meV when squeezed and by −49 meV when stretched, so dE/d ln V is −2.55 eV and dE/dP is 56.4 meV per GPa.", "The least direct gap changes by +53 meV when squeezed and by −55 meV when stretched, so its dE/d ln V is −2.70 eV and its dE/dP is 59.7 meV per GPa."]}, "run_times": {"this_property": ["r²SCAN relaxation in a fixed cell, 6 runs (64 atoms, 54 k-points): from 30 s to 96 s (both of those: 4 steps) on 16 vCPUs, summing to 6.3 min.", "r²SCAN single point with band energies, 3 runs (64 atoms, 12 k-points, bands at 20 k-points): 16 to 42 s each on 16 vCPUs, summing to 92 s.", "Together these used 2.1 vCPU-hours."]}}